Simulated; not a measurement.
{"formula": "KBO2", "space_group": "R-3c", "property": "relaxed structure and ground state", "method": {"name": "PBE+D3", "program": "dft", "in_general": "The crystal is relaxed with density functional theory in a plane-wave PAW code, using PBE+D3, with spin. That is PBE, a GGA functional, with the D3(BJ) correction for dispersion forces. DFT starts from a learned potential's guess (PET-MAD or PET-OMat) where that lies near the starting structure, and from the starting structure too where the guess goes far. A few collinear magnetic orders are tried wherever a moment survives, and the relaxation keeps the starting symmetry unless such an order lowers it. All this is at 0 K, for perfectly ordered crystals, without zero-point energy, spin–orbit coupling or a Hubbard U."}, "structure": {"cell": {"a": 12.808, "c": 7.239}, "sites": [["K", "18e", 0.44, 0, 0.25], ["B", "18e", 0.1132, 0, 0.25], ["O", "18e", 0.2164, 0, 0.25], ["O", "18e", 0.8914, 0, 0.25]], "relaxed_in": "PBE+D3", "starting_structure": "a measured one from the Crystallography Open Database", "before_relaxation": {"space_group": "R-3c", "cell": {"a": 12.76, "c": 7.34}, "sites": [["K", "18e", 0.4387, 0, 0.25], ["B", "18e", 0.1111, 0, 0.25], ["O", "18e", 0.2157, 0, 0.25], ["O", "18e", 0.8916, 0, 0.25]]}}, "values": {"volume_Å3_per_atom": 14.29, "density_g_per_cm3": 2.38, "formation_energy_eV_per_atom": -2.346, "band_gap_eV": 4.33, "least_direct_gap_eV": 4.33, "magnetic_order": "none"}, "measured": ["Measured at an unlisted temperature: a = 12.760 Å and c = 7.340 Å (Schneider and Carpenter, Acta Crystallographica B 26, 1189, 1970; COD 2106433). The relaxed volume is 0.6% smaller. In the measured cell, the relaxed fractional coordinates put every atom within 0.03 Å of its measured place."], "notes_on_the_results": {"notes": ["Relaxed KBO₂: space group R-3c, 24 atoms in the primitive cell, 14.29 Å³ per atom, 2.38 g/cm³", "Neighbours: K has 7 O at 2.77 to 2.86 Å. B has 3 O (1 at 1.32 and 2 at 1.42 Å). O1 has 1 B at 1.32 Å and 5 K (2 at 2.79, 2 at 2.81 and 1 at 2.86 Å). O2 has 2 B at 1.42 Å (124° apart) and 2 K at 2.77 Å. The shortest K–B distance is 3.11 Å and K–K 3.38 Å.", "Formation energy: −2.346 eV per atom, from bcc K (space group Im-3m), α-rhombohedral B (space group R-3m) and O₂ molecules.", "Magnetism: no moments survive from a start with parallel spins.", "Band gap (PBE+D3): 4.33 eV, direct, at Γ."]}, "run_times": {"this_calculation": ["PBE+D3 single point, 2 runs (24 atoms): 11 s (28 k-points, spin-polarised) and 11 s (5×5×5 k-mesh) on 4 vCPUs (AMD EPYC).", "PBE+D3 relaxation (24 atoms, 28 k-points, 6 steps): 14 s on 4 vCPUs (AMD EPYC).", "PBE+D3 single point with band energies, 2 runs (24 atoms, 28 k-points): 7 s (bands at 3 k-points) and 18 s (bands at 44 k-points) on 4 vCPUs (AMD EPYC).", "s-dftd3, D3 dispersion energies at several volumes (24 atoms): 1 s on 4 vCPUs (Intel Xeon).", "Together these used 4.1 vCPU-minutes."]}}